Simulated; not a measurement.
{"formula": "Ag5Zn4Ga2", "space_group": "C2/m", "property": "relaxed structure and formation energy", "method": {"name": "r²SCAN", "program": "dft", "known_error": "On alloys and other crystals with few anions or none in our tests, it missed measured formation enthalpies by 0.05 eV per atom and volumes by 1.5% on average. Its competing phases and elements may have used any of our builds. Put on one zero, their energies agreed within 0.13 meV per atom in nine of ten, but about one magnetic run in fifty ended in another state."}, "notes": ["A learned potential took the relaxation's first steps, and DFT finished it. No distortion of lower symmetry was looked for, except any that an order of spins or orbitals brings, so the crystal may be unstable against one.", "The hull is built from a list of measured and predicted phases of these elements, in the same method. Most of those were relaxed by a learned potential and then loosely by DFT, which in a few left the potential's cell as it was.", "In our tests the cohesive energies of 22 transition metals missed by 0.4 eV per atom on average, and a compound carries its elements' errors in proportion.", "The states at the Fermi level are averaged over about 0.1 eV.", "A label such as Ag1 counts that element's sites, in the structure's order.", "The formation energy is relative to fcc Ag, hcp Zn and α-Ga.", "Our list of phases has no other structure of this formula, so none was compared."], "structure": {"cell": {"a": 9.033, "b": 4.044, "c": 9.868, "beta": 103.78}, "sites": [["Ag", "2a", 0, 0, 0], ["Ag", "4i", 0.2795, 0, 0.9015], ["Ag", "4i", 0.3647, 0, 0.5524], ["Zn", "4i", 0.178, 0, 0.2716], ["Zn", "4i", 0.445, 0, 0.18], ["Ga", "4i", 0.0895, 0, 0.6397]], "relaxed_in": "r²SCAN", "before_relaxation": {"source": "a calculated one from the Alexandria database", "space_group": "C2/m", "cell": {"a": 9.084, "b": 4.105, "c": 10.229, "beta": 106.21}, "sites": [["Ag", "2a", 0, 0, 0], ["Ag", "4i", 0.2749, 0, 0.9015], ["Ag", "4i", 0.3658, 0, 0.5533], ["Zn", "4i", 0.1795, 0, 0.2716], ["Zn", "4i", 0.4497, 0, 0.1776], ["Ga", "4i", 0.0894, 0, 0.639]]}}, "values": {"formation_energy_eV_per_atom": 0.016, "energy_above_hull_meV_per_atom": 57, "cohesive_energy_eV_per_atom": 2.34, "band_gap_eV": 0.0, "states_at_fermi_level_per_eV_per_atom": 0.24, "unenhanced_sommerfeld_coefficient_mJ_per_K2_per_mol_of_atoms": 0.58, "density_g_per_cm3": 8.92, "volume_Å3_per_atom": 15.91, "magnetic_order": "none", "dimensions_of_bonding": 3, "is_polar": false, "nearest_neighbours_Å": {"Ag–Zn": 2.73, "Ag–Ga": 2.74, "Zn–Ga": 2.76}, "neighbours": {"Ag1": "6 Zn (2 at 2.78 and 4 at 2.81 Å) and 6 Ag (4 at 2.84 and 2 at 2.91 Å) [cuboctahedron]", "Ag2": "6 Zn at 2.73 to 2.84 Å, 1 Ga at 2.74 Å and 5 Ag (2 at 2.84, 1 at 2.91 and 2 at 2.94 Å) [cuboctahedron]", "Ag3": "4 Zn (2 at 2.75, 1 at 2.79 and 1 at 2.88 Å), 5 Ga (1 at 2.82, 2 at 2.85 and 2 at 2.87 Å) and 3 Ag (1 at 2.87 and 2 at 2.90 Å) [cuboctahedron]", "Zn1": "6 Ag at 2.73 to 2.88 Å, 3 Ga (1 at 2.76 and 2 at 2.90 Å) and 3 Zn (1 at 2.77 and 2 at 2.90 Å) [cuboctahedron]", "Zn2": "2 Ga at 2.76 Å, 3 Zn (1 at 2.77 and 2 at 2.90 Å) and 7 Ag at 2.79 to 2.84 Å [cuboctahedron]", "Ga": "6 Ag at 2.74 to 2.87 Å, 5 Zn (3 at 2.76 and 2 at 2.90 Å) and 1 Ga at 2.84 Å [cuboctahedron]"}, "lowest_mixture_of_other_formulas": [{"formula": "Ag6Zn7", "space_group": "R-3m", "share_of_atoms": 0.591, "formation_energy_eV_per_atom": -0.052, "structure_is_from": "Alexandria"}, {"formula": "Ag4ZnGa", "space_group": "Pnma", "share_of_atoms": 0.273, "formation_energy_eV_per_atom": -0.036, "structure_is_from": "Alexandria"}, {"formula": "Ga", "share_of_atoms": 0.136}], "energy_above_that_mixture_meV_per_atom": 57}, "notes_on_the_results": {"notes": ["No lower state came from starting with parallel spins."]}, "run_times": {"relaxation_and_ground_state": ["The learned potential PET-MAD, first guess at the structure, which DFT may not use (11 atoms): 15 s on 4 vCPUs (AMD EPYC).", "r²SCAN single point, 2 runs (11 atoms): 22 s (200 k-points, light settings) and 28 s (60 k-points, spin-polarised) on 4 vCPUs (Intel Xeon).", "r²SCAN single point, 3 runs (11 atoms): from 8 s (200 k-points, spin-polarised, light settings) to 22 s (540 k-points) on 16 vCPUs (Intel Xeon), summing to 41 s.", "r²SCAN relaxation, 2 runs (11 atoms): 24 s (540 k-points, 5 steps) and 40 s (240 k-points, 12 steps) on 16 vCPUs (Intel Xeon).", "r²SCAN single point with band energies (11 atoms, 288 k-points, bands at 369 k-points): 27 s on 16 vCPUs (Intel Xeon).", "Together these used 40 vCPU-minutes."]}}